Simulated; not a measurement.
{"formula": "CsOs2O6", "space_group": "Fd-3m", "property": "relaxed structure and ground state", "method": {"name": "HSEsol", "program": "dft", "in_general": "The crystal is relaxed with density functional theory in a plane-wave PAW code, using HSEsol, a hybrid of PBEsol with a quarter of exact exchange at short range, with spin. DFT starts from a learned potential's guess (PET-MAD or PET-OMat) where that lies near the starting structure, and from the starting structure too where the guess goes far. A few collinear magnetic orders are tried wherever a moment survives, and the relaxation keeps the starting symmetry unless such an order lowers it. All this is at 0 K, for perfectly ordered crystals, without zero-point energy, spin–orbit coupling, a Hubbard U or long-range dispersion forces. Here r²SCAN relaxes each crystal first and searches its magnetic orders. HSEsol then relaxes it again on a coarser k-mesh, and its energy is corrected to the usual mesh by the change that r²SCAN shows between the two. In HSE06, where we tested it, that leaves an error of about 2 meV per atom in an insulator, and up to 20 in a metal. Where both functionals give a crystal no moments and a gap of over 0.15 eV, and r²SCAN shows that the coarser mesh displaces its structure, that is corrected in the same way.", "caveats": ["HSEsol keeps HSE06's screening length, which HSE06's authors chose partly by its agreement with 13 solids' measured band gaps."]}, "notes": ["HSEsol began from r²SCAN's result, and ran on a coarser k-mesh. Its energy is corrected to the usual mesh by the change that r²SCAN shows between the two, which in a metal leaves it uncertain by 5 to 20 meV per atom."], "caution": "Some of these results are doubtful; see the notes after them.", "values": {"volume_Å3_per_atom": 14.18, "density_g_per_cm3": 7.93, "formation_energy_eV_per_atom": -1.173, "band_gap_eV": 0.0, "magnetic_order": "ferrimagnetic", "net_spin_moment_μB_per_formula_unit": 0.31, "largest_atomic_spin_moment_μB": 1.0}, "structure": {"origin_choice": 2, "cell": {"a": 10.07}, "sites": [["Cs", "8a", 0.125, 0.125, 0.125], ["Os", "16d", 0.5, 0.5, 0.5], ["O", "48f", 0.4356, 0.125, 0.125]], "relaxed_in": "HSEsol", "starting_structure": "a calculated one from the Materials Project", "before_relaxation": {"space_group": "Fd-3m", "origin_choice": 2, "cell": {"a": 10.191}, "sites": [["Cs", "8a", 0.125, 0.125, 0.125], ["Os", "16d", 0.5, 0.5, 0.5], ["O", "48f", 0.436, 0.125, 0.125]]}}, "notes_on_the_results": {"notes": ["Relaxed CsOs₂O₆: space group Fd-3m, 18 atoms in the primitive cell, 14.18 Å³ per atom, 7.93 g/cm³", "Neighbours: Cs has 18 O (6 at 3.13 and 12 at 3.61 Å). Os has 6 O at 1.89 Å [OsO₆ octahedron]. O has 2 Os at 1.89 Å (140° apart) and 3 Cs (1 at 3.13 and 2 at 3.61 Å). The shortest Os–Os distance is 3.56 Å.", "Formation energy: −1.173 eV per atom, from bcc Cs (space group Im-3m), hcp Os (space group P6_3/mmc) and O₂ molecules.", "Magnetism: undecided, since HSEsol can't rank its best parallel and opposed orders. The results here are for the one that is ferrimagnetic, with a net moment of 0.31 μB per formula unit (μ₀M = 0.028 T). Spins are opposed in 2/3 of the Os–Os pairs at 3.56 Å. The moments within atomic spheres, whose radii are about 0.4 of each atom's shortest bond and so grow with it, are Os 1.00 and −0.85; O 0.08 and 0.00 μB. r²SCAN searched the magnetic orders from six collinear starts, and its best with opposed spins was then relaxed in HSEsol, as were parallel spins. In HSEsol it lies 73 meV per Os below them, give or take 90 on these k-meshes, which is too little to rank them. The order that can't be ranked against this one has a net moment. In r²SCAN itself, the best order with opposed spins lies 52 meV per Os below parallel spins.", "This order shifts atoms by up to 0.06 Å, which is averaged out in the structure above. Before that averaging, Os has 6 O (2 at 1.88 and 4 at 1.90 Å).", "r²SCAN had relaxed the crystal to 14.55 Å³ per atom.", "Band gap (HSEsol): none, so it is a metal. The run keeps the crystal's symmetry, so it would miss a gap that needs orbitals or charges to order."], "on_the_method": {"caveats": ["Its ground state is ferrimagnetic by opposed spins, unequal in size or number, on sites that are all alike in the starting structure."]}}, "run_times": {"this_calculation": ["r²SCAN single point, 13 runs: from 7 s (18 atoms, 32 k-points) to 58 s (36 atoms, 16 k-points, spin-polarised) on 4 vCPUs, summing to 5.6 min.", "r²SCAN single point, 7 runs (36 atoms, spin-polarised): from 7 s (32 k-points, light settings) to 47 s (245 k-points) on 16 vCPUs (AMD EPYC), summing to 3.7 min.", "r²SCAN relaxation, 5 runs (spin-polarised): from 8 s (18 atoms, 6×6×6 k-mesh, 4 steps) to 33 s (36 atoms, 72 k-points, 7 steps) on 16 vCPUs, summing to 87 s.", "r²SCAN+U single point, 16 runs (18 atoms): from 6 s (4×4×4 k-mesh, light settings) to 43 s (4×4×4 k-mesh, spin-polarised) on 4 vCPUs (Intel Xeon), summing to 5.0 min.", "r²SCAN+U single point, 4 runs (spin-polarised): from 7 s to 26 s (both of those: 18 atoms, 7×7×7 k-mesh) on 16 vCPUs, summing to 51 s.", "r²SCAN+U search for the lowest filling of the orbitals, 2 runs (18 atoms, 2×2×2 k-mesh, spin-polarised, light settings): 17 s to 2.0 min each on 4 vCPUs (Intel Xeon).", "HSEsol single point, 5 runs (36 atoms, 16 k-points, spin-polarised): 2.9 to 35 min each on 32 vCPUs, summing to 87 min.", "HSEsol single point, 2 runs (18 atoms, 32 k-points): 20 to 24 s each on 16 vCPUs (AMD EPYC).", "PBEsol+U single point, 10 runs (36 atoms, 4 k-points, spin-polarised): 11 to 30 s each on 4 vCPUs (Intel Xeon), summing to 3.7 min.", "PBEsol+U search for the lowest filling of the orbitals, 2 runs (36 atoms, 4 k-points, spin-polarised, light settings): 2.3 to 8.8 min each on 4 vCPUs (Intel Xeon).", "HSEsol relaxation, 2 runs (36 atoms, 16 k-points, spin-polarised): 33 min (5 steps) and 98 min (8 steps) on 32 vCPUs (Intel Xeon).", "HSEsol relaxation (18 atoms, 32 k-points, 5 steps): 76 s on 16 vCPUs (AMD EPYC).", "Together these used 120 vCPU-hours."]}}